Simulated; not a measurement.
{"formula": "MgAu6Al5", "space_group": "Cmmm", "property": "plasma frequency and Fermi velocity", "method": {"name": "r²SCAN", "program": "The DFT code and BoltzTraP2 26.3.1", "known_error": "In our tests on 28 metals, its plasma frequencies missed the measured ones by 13% in the median and were mostly too high, most of all in the magnets Fe and FeSn, at 1.7 and 2.6 times the measured."}, "notes": ["BoltzTraP2 interpolated the bands from 9255 irreducible k-points. The sums over the Fermi surface are at 300 K, without spin–orbit coupling. The plasma frequency is Drude's, unscreened. All electrons are taken to have one mean free path λ, which isn't calculated. Correlations that make electrons heavier are left out."], "structure": {"cell": {"a": 4.462, "b": 13.441, "c": 6.516}, "sites": [["Mg", "2a", 0, 0, 0], ["Au", "4l", 0, 0.5, 0.2646], ["Au", "8n", 0, 0.1711, 0.2489], ["Al", "2d", 0, 0, 0.5], ["Al", "4i", 0, 0.3383, 0], ["Al", "4j", 0, 0.3333, 0.5]], "relaxed_in": "r²SCAN", "starting_structure": "a calculated one from the Alexandria database"}, "values": {"plasma_frequency_eV": 7.52, "rms_fermi_velocity_1e5_m_per_s": 11.6, "resistivity_times_mean_free_path_1e-16_ohm_m2": 10.8, "lowest_plasma_frequency_eV": 7.32, "highest_plasma_frequency_eV": 7.66, "resistivity_times_mean_free_path_along_best_axis_1e-16_ohm_m2": 10.4, "resistivity_times_mean_free_path_along_worst_axis_1e-16_ohm_m2": 11.3}, "ground_state": {"method": "r²SCAN", "program": "dft", "energy_above_hull_meV_per_atom": 125, "magnetic_order": "none"}, "notes_on_the_results": {"notes": ["The plasma frequency is 7.66 eV along a, 7.57 along c and 7.32 along b, with a root mean square of 7.52. On their own k-mesh, these sums have 0.26 states per eV and atom at the Fermi level.", "The resistivity times λ is 10.4 × 10⁻¹⁶ Ω m² along a, 10.6 along c and 11.3 along b, with a harmonic mean of 10.8."]}, "run_times": {"this_property": ["r²SCAN single point with band energies, 23 runs (12 atoms, 216 k-points): from 10 s (bands at 83 k-points) to 59 s (bands at 1,028 k-points) on 16 vCPUs, summing to 11 min.", "BoltzTraP2, band interpolation and Boltzmann transport, 4 runs (12 atoms, 7 bands): from 15 s (83 irreducible k-points) to 26 s (1,222 irreducible k-points) on 4 vCPUs (AMD EPYC), summing to 78 s.", "BoltzTraP2, band interpolation and Boltzmann transport, 2 runs (12 atoms, 7 bands): 45 s (3,381 irreducible k-points) and 5.8 min (9,255 irreducible k-points) on 32 vCPUs (AMD EPYC).", "Together these used 6.4 vCPU-hours."]}}